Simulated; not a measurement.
{"formula": "Nb9Mo7", "space_group": "Pm-3m", "property": "electric field gradients and quadrupole couplings", "method": {"name": "r²SCAN", "program": "dft", "known_error": "In our tests on 74 crystals, 83 quadrupole couplings of various elements lay typically 10% from the measured ones, and within 25% four times in five, though small ones can be far off."}, "notes": ["The gradients are for atoms at rest. Vzz is the tensor's principal value of largest size. A coupling is the size of eQVzz/h, for the isotope's tabulated quadrupole moment Q (Stone, IAEA, INDC(NDS)-0833, 2021). A site's number counts its element's sites in the structure's order."], "caution": "Some of these results are doubtful; see the notes after them.", "structure": {"cell": {"a": 6.457}, "sites": [["Nb", "1a", 0, 0, 0], ["Nb", "8g", 0.2518, 0.2518, 0.2518], ["Mo", "1b", 0.5, 0.5, 0.5], ["Mo", "3c", 0, 0.5, 0.5], ["Mo", "3d", 0.5, 0, 0]], "relaxed_in": "r²SCAN", "starting_structure": "a calculated one from the Open Quantum Materials Database"}, "values": {"sites": {"Nb1": {"Vzz_1e21_V_per_m2": 0.0}, "Nb2": {"Vzz_1e21_V_per_m2": 1.4, "asymmetry": 0.0, "Vzz_axis": "along ⟨111⟩ (along its bonds to Mo and Nb)", "isotope": "93Nb", "quadrupole_coupling_size_MHz": 10.8, "highest_NQR_line_MHz": 1.8}, "Mo1": {"Vzz_1e21_V_per_m2": 0.0}, "Mo2": {"Vzz_1e21_V_per_m2": null}, "Mo3": {"Vzz_1e21_V_per_m2": -1.04, "asymmetry": 0.0, "isotope": "95Mo", "quadrupole_coupling_size_MHz": 0.551, "highest_NQR_line_MHz": 0.165}}}, "ground_state": {"method": "r²SCAN", "program": "dft", "energy_above_hull_meV_per_atom": 11, "magnetic_order": "none"}, "notes_on_the_results": {"notes": ["In 10²¹ V/m², Vzz comes out as +0.4 (asymmetry 0.00) at Mo2. That isn't given as a value, since it changes much with the k-points.", "At Nb2, a coarser mesh of k-points changes the gradient by 6%.", "By Löwdin's projections, Nb2's d orbitals hold 4.28 electrons, and dxy + dx²−y² − (dxz + dyz)/2 − dz² is −0.03, with z along the axis of Vzz. These counts move charge from anions to cations, so they compare only between sites with like neighbours, and to about 0.03 electron. A positive imbalance makes Vzz more positive, but uneven p orbitals, which aren't counted, often outweigh it.", "At Mo3, a coarser mesh of k-points may change the gradient by up to a quarter, or by 0.04 × 10²¹ V/m² where it is small."]}, "run_times": {"this_property": ["r²SCAN single point with electric field gradients, 2 runs (16 atoms): 17 s (686 k-points) and 19 s (500 k-points) on 4 vCPUs (AMD EPYC).", "r²SCAN single point (16 atoms, 500 k-points): 21 s on 4 vCPUs (AMD EPYC).", "Together these used 3.8 vCPU-minutes."]}}